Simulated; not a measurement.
{"formula": "Ba2LaFe3O9", "space_group": "P-3m1", "property": "relaxed structure and formation energy", "method": {"name": "r²SCAN", "program": "dft", "known_error": "On oxides and halides in our tests, it missed measured formation enthalpies by 0.07 eV per atom and volumes by 1% on average. Its competing phases and elements may have used any of our builds. Put on one zero, their energies agreed within 0.13 meV per atom in nine of ten, but about one magnetic run in fifty ended in another state."}, "notes": ["A learned potential took the relaxation's first steps, and DFT finished it. No distortion of lower symmetry was looked for, except any that an order of spins or orbitals brings, so the crystal may be unstable against one.", "The hull is built from a list of measured and predicted phases of these elements, in the same method. Most of those were relaxed by a learned potential and then loosely by DFT, which in a few left the potential's cell as it was.", "In our tests the cohesive energies of 22 transition metals missed by 0.4 eV per atom on average, and a compound carries its elements' errors in proportion.", "A label such as Fe1 counts that element's sites, in the structure's order.", "Our list of phases has no other structure of this formula, so none was compared.", "The relaxed crystal is itself among the listed phases, one from the Materials Project.", "Its gap is called direct or indirect in the zone of the magnetic cell, which is twice as large as the crystal's primitive cell and folds its bands.", "r²SCAN can choose the wrong magnetic order, or give one to a crystal that really has none."], "caution": "Some of these results are doubtful; see the notes after them.", "structure": {"cell": {"a": 5.555, "c": 6.801}, "sites": [["Ba", "2d", "1/3", "2/3", 0.3362], ["La", "1a", 0, 0, 0], ["Fe", "1b", 0, 0, 0.5], ["Fe", "2d", "1/3", "2/3", 0.8316], ["O", "3e", 0.5, 0, 0], ["O", "6i", 0.1647, 0.8353, 0.6808]], "relaxed_in": "r²SCAN", "before_relaxation": {"source": "a calculated one from the Materials Project", "space_group": "P-3m1", "cell": {"a": 5.642, "c": 6.879}, "sites": [["Ba", "2d", "1/3", "2/3", 0.3353], ["La", "1a", 0, 0, 0], ["Fe", "1b", 0, 0, 0.5], ["Fe", "2d", "1/3", "2/3", 0.8336], ["O", "3e", 0.5, 0, 0], ["O", "6i", 0.1614, 0.8386, 0.6791]]}}, "values": {"formation_energy_eV_per_atom": -2.417, "energy_above_hull_meV_per_atom": 22, "cohesive_energy_eV_per_atom": 5.59, "band_gap_eV": 0.42, "gap_is_direct": true, "least_direct_gap_eV": 0.42, "density_g_per_cm3": 6.63, "volume_Å3_per_atom": 12.12, "magnetic_order": "antiferromagnetic", "kind_of_order_is_decided_in_this_method": true, "net_moment_μB_per_formula_unit": 0.0, "dimensions_of_bonding": 3, "is_polar": false, "nearest_neighbours_Å": {"Fe–O": 1.92, "La–O": 2.69, "Ba–O": 2.78}, "neighbours": {"Ba": "12 O (6 at 2.78, 3 at 2.79 and 3 at 2.85 Å) [BaO₁₂ cuboctahedron]", "La": "12 O (6 at 2.69 and 6 at 2.78 Å) [LaO₁₂ cuboctahedron]", "Fe1": "6 O at 2.01 Å [FeO₆ octahedron, angles 86 to 94°]", "Fe2": "6 O (3 at 1.92 and 3 at 1.97 Å) [FeO₆ octahedron, angles 88 to 94°]", "O1": "2 Fe at 1.97 Å (180° apart), 2 La at 2.78 Å and 2 Ba at 2.79 Å", "O2": "2 Fe at 1.92 and 2.01 Å (174° apart), 1 La at 2.69 Å and 3 Ba (2 at 2.78 and 1 at 2.85 Å)"}, "shortest_distances_of_other_pairs_Å": {"Ba–Fe": 3.37, "La–Fe": 3.4, "Ba–Ba": 3.91, "Fe–Fe": 3.92, "Ba–La": 3.94}, "lowest_mixture_of_other_formulas": [{"formula": "BaFeO3", "space_group": "R3m", "share_of_atoms": 0.667, "formation_energy_eV_per_atom": -2.263}, {"formula": "LaFeO3", "space_group": "Pnma", "share_of_atoms": 0.333, "formation_energy_eV_per_atom": -2.79, "structure_is_from": "the Materials Project"}], "energy_above_that_mixture_meV_per_atom": 22}, "notes_on_the_results": {"notes": ["Through its 12 O, Ba shares faces with 3 Ba, 3 La and 8 Fe, and corners with 9 Ba and 3 La. Through its 12 O, La shares faces with 6 Ba and 8 Fe, and corners with 6 Ba and 6 La. Through its 6 O, Fe1 shares faces with 6 Ba and 2 La, and corners with 6 Fe (Fe–O–Fe 174°). Through its 6 O, Fe2 shares faces with 5 Ba and 3 La, and corners with 6 Fe (Fe–O–Fe 174 to 180°).", "The formation energy is relative to bcc Ba, double hcp La, ferromagnetic bcc Fe and O₂ molecules.", "In its magnetic order, a distortion shifts atoms by up to 0.06 Å, which is averaged out in the structure that is given. Before that averaging, half of Fe2 has 6 O (3 at 1.90 and 3 at 1.91 Å) and half has 6 O (3 at 1.93 and 3 at 2.04 Å); Fe1 has 6 O (3 at 1.94 and 3 at 2.07 Å).", "Without a U, the gap in r²SCAN of a compound with moments on an open d shell can be several times too narrow."]}, "run_times": {"relaxation_and_ground_state": ["r²SCAN single point, 5 runs (15 atoms): from 14 s (144 k-points, light settings) to 23 s (4×4×4 k-mesh, spin-polarised) on 4 vCPUs, summing to 90 s.", "r²SCAN single point, 12 runs (spin-polarised): from 10 s (15 atoms, 486 k-points) to 23 s (30 atoms, 243 k-points) on 16 vCPUs (AMD EPYC), summing to 3.3 min.", "r²SCAN relaxation, 5 runs (spin-polarised): from 15 s (15 atoms, 288 k-points, 6 steps) to 68 s (30 atoms, 144 k-points, 8 steps) on 16 vCPUs (AMD EPYC), summing to 2.7 min.", "r²SCAN single point with band energies, 2 runs (30 atoms, 144 k-points, spin-polarised): 31 s (bands at 27 k-points) and 47 s (bands at 57 k-points) on 16 vCPUs (AMD EPYC).", "Together these used 2.0 vCPU-hours."]}}